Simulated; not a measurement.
{"formula": "BaGe4O9", "space_group": "P321", "property": "lattice thermal conductivity", "of": {"temperature_K": 300}, "method": {"name": "the phonons' Boltzmann equation with three-phonon, four-phonon and isotope scattering, and wave-like tunnelling between branches, on forces from r²SCAN", "program": "The DFT code, phono3py 4.13 and FourPhonon 1.3, with our own scripts for the force constants", "known_error": "In our test of r²SCAN near 300 K on 44 crystals that are bonded in three dimensions, it lay typically 13% above single crystals' measured values and 50% above polycrystals', and one in ten was off by a factor of 2."}, "notes": ["The crystal is taken as perfectly ordered, and any mixing of its elements on one kind of site, as in a solid solution, would usually lower the conductivity, and greatly if their masses differ widely.", "The conductivity is a mean over directions, for the perfect lattice as it is at 0 K, whether or not that survives to this temperature.", "The force constants were fitted to the forces in 48 randomly displaced supercells, with Born charges found by perturbation theory with r²SCAN.", "The strongest bonds set the cubic forces' share, which says little of a loosely held atom.", "The carriers' medians are weighted by the heat that each mode carries, and that of the free path needn't be the product of the other two. These medians follow whichever modes still carry the heat, so more scattering can raise them.", "The carriers' speed along a direction is only its part that way, and the figures that name no direction are of the mean.", "Branches are counted from the lowest at each wavevector.", "The phonons' mesh has 81 wavevectors, and a listed mode's share of the heat is that of all its equivalent wavevectors together. The modes nearest Γ also stand for the longer waves that the mesh misses, so their shares, and those of the lowest frequencies, depend on the mesh.", "Tunnelling between branches is in the conductivity, and is left out of the shares of the heat and of the medians.", "An element's sites are numbered in the order in which the structure lists them.", "Wavevectors q are in the reciprocal axes of the conventional cell.", "The remaining notes are on the crystal's structure and ground state.", "The gap in r²SCAN is typically 20 to 30% too narrow, by our tests."], "structure": {"cell": {"a": 11.649, "c": 4.755}, "sites": [["Ba", "3e", 0.332, 0, 0], ["Ge", "1a", 0, 0, 0], ["Ge", "2d", "1/3", "2/3", 0.1011], ["Ge", "3f", 0.821, 0, 0.5], ["Ge", "6g", 0.1498, 0.6625, 0.5916], ["O", "3f", 0.5179, 0, 0.5], ["O", "6g", 0.0636, 0.1519, 0.2352], ["O", "6g", 0.1115, 0.7868, 0.6916], ["O", "6g", 0.182, 0.5885, 0.8753], ["O", "6g", 0.2501, 0.5137, 0.3256]], "relaxed_in": "r²SCAN", "starting_structure": "a calculated one from the Materials Project"}, "values": {"conductivity_W_per_m_K": 3.5, "conductivity_by_axis_W_per_m_K": {"a": 2.2, "b": 2.2, "c": 6.0}, "isotopically_pure_conductivity_W_per_m_K": 3.5, "conductivity_in_100_nm_grains_W_per_m_K": 2.7, "conductivity_by_axis_within_one_100_nm_grain_W_per_m_K": {"a": 1.7, "b": 1.7, "c": 4.8}, "frequency_below_which_heat_is_carried_in_100_nm_grains_cm-1": {"50%": 77, "90%": 299}, "percent_of_heat_by_the_lowest_three_branches_in_100_nm_grains": 36, "lattice_thermal_diffusivity_mm2_per_s": 1.6, "isochoric_heat_capacity_MJ_per_m3_K": 2.23, "heat_carriers": {"median_free_path_nm": 25, "median_speed_km_per_s": 2.3, "median_lifetime_ps": 9.3, "percent_of_heat_capacity_that_carries_half_the_heat": 0.87}, "heat_carriers_along_the_best_direction": {"median_speed_km_per_s": 1.6, "median_lifetime_ps": 7.6, "percent_of_heat_capacity_that_carries_half_the_heat": 2.0}, "heat_carriers_along_the_worst_direction": {"median_speed_km_per_s": 1.8, "median_lifetime_ps": 15, "percent_of_heat_capacity_that_carries_half_the_heat": 0.22}, "frequency_below_which_heat_is_carried_cm-1": {"50%": 60, "90%": 277}, "percent_of_heat_by_frequency_cm-1": {"0 to 50": 40, "50 to 100": 28, "100 to 150": 11, "150 to 200": 4, "200 to 250": 4, "250 to 300": 6, "300 to 350": 3, "over 350": 4}, "percent_of_heat_by_branch": {"1": 19, "2": 22, "3": 6, "4": 2, "5": 1, "6": 8, "7 to 126": 42}, "modes_that_carry_the_most_heat": [{"branch": 2, "at": "q = (1/3, 0, 0)", "equivalent_wavevectors": 6, "frequency_cm-1": 32, "speed_km_per_s": 2.7, "lifetime_ps": 25, "percent_of_heat": 7.3}, {"branch": 6, "at": "q = (1/3, 0, 0)", "equivalent_wavevectors": 6, "frequency_cm-1": 60, "speed_km_per_s": 4.2, "lifetime_ps": 9.3, "percent_of_heat": 6.3}, {"branch": 3, "at": "q = (0, 0, 1/9)", "equivalent_wavevectors": 2, "frequency_cm-1": 45, "speed_km_per_s": 5.1, "lifetime_ps": 21, "percent_of_heat": 4.7}, {"branch": 2, "at": "q = (1/3, 0, 1/9)", "equivalent_wavevectors": 6, "frequency_cm-1": 40, "speed_km_per_s": 2.4, "lifetime_ps": 25, "percent_of_heat": 4.5}, {"branch": 1, "at": "q = (1/3, 0, 0)", "equivalent_wavevectors": 6, "frequency_cm-1": 31, "speed_km_per_s": 2.1, "lifetime_ps": 24, "percent_of_heat": 4.1}, {"branch": 1, "at": "q = (1/3, 0, 1/9)", "equivalent_wavevectors": 6, "frequency_cm-1": 38, "speed_km_per_s": 2.6, "lifetime_ps": 19, "percent_of_heat": 3.9}, {"branch": 1, "at": "q = (0, 0, 1/9)", "equivalent_wavevectors": 2, "frequency_cm-1": 25, "speed_km_per_s": 3.0, "lifetime_ps": 47, "percent_of_heat": 3.6}, {"branch": 1, "at": "q = (0, 1/3, 1/9)", "equivalent_wavevectors": 6, "frequency_cm-1": 40, "speed_km_per_s": 2.3, "lifetime_ps": 22, "percent_of_heat": 3.5}], "heat_capacity_weighted_anharmonic_linewidth_percent_of_frequency": 1.3, "cubic_forces_at_classical_thermal_displacements_percent_of_harmonic": 14, "four_phonon_percent_of_heat_carrying_phonons_scattering": 9, "tunnelling_percent_of_conductivity": 15}, "ground_state": {"method": "r²SCAN", "program": "dft", "energy_above_hull_meV_per_atom": 0, "magnetic_order": "none"}, "notes_on_the_results": {"notes": ["The conductivity would be 11% higher without four-phonon scattering, and 1% lower in the relaxation-time approximation.", "Our own correction for the longest sound waves, which phono3py's mesh samples poorly, gives 15% of the conductivity.", "The grains' walls are taken to scatter every phonon. The conductivity in grains includes 0.53 W/(m K) of tunnelling, which was calculated again with the walls' scattering added to the modes' widths. The values by axis within one grain include tunnelling.", "Tunnelling isn't calculated again for the mean values without four-phonon scattering and with one isotope of each element, but is held at 0.53 W/(m K).", "By the fitted force constants, the lowest optical mode at Γ is 53 cm⁻¹, moving the atoms mostly along c, with 98% of its kinetic energy on Ba; and the lowest mode of the waves that double the cell, at M, is 37 cm⁻¹, moving the atoms mostly along c, with 71% of its kinetic energy on Ba, 19% on Ge (11% on Ge3) and 10% on O. Under 40 cm⁻¹ the fit can be off by tens of cm⁻¹, and can hide a weak instability. A mode can be low because its atoms are heavy, so these shares needn't show which atom is held most loosely.", "A separate calculation of its harmonic spectrum, by frozen waves, found no imaginary mode at its own wavevectors.", "The remaining notes are on the crystal's structure and ground state.", "The crystal's relaxation began in space group P3 with 42 atoms in the primitive cell, and ended within 0.03 Å of the higher symmetry of space group P321."]}, "run_times": {"this_property": ["Drawing of randomly displaced supercells: 4 s on 4 vCPUs (AMD EPYC).", "r²SCAN single point, 50 runs: from 12 s (126 atoms, 2 k-points) to 72 s (210 atoms, 4 k-points) on 16 vCPUs (AMD EPYC), summing to 26 min.", "r²SCAN single point, 2 runs (126 atoms, 1 k-point): 40 to 46 s each on 4 vCPUs (Intel Xeon).", "r²SCAN DFPT permittivity and Born charges with their ground state (42 atoms, 20 k-points, further k-points of its own for the field's response): 2.8 min on 16 vCPUs (AMD EPYC).", "phono3py and FourPhonon, phonon Boltzmann transport with three-phonon scattering and randomly sampled four-phonon processes, after a fit of force constants to given forces (42 atoms, 81 three-phonon q-points): 10 min on 16 vCPUs (AMD EPYC).", "Together these used 11 vCPU-hours."]}}